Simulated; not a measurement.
{"material": "V₂AlC on AlGaN₂(10-10)", "family": "contacts to nitride semiconductors", "design": {"semiconductor": "AlGaN2", "face": "(10-10)", "contact": "V2AlC"}, "name": "V₂AlC on AlGaN₂(10-10)", "semiconductor": "AlGaN2", "semiconductor_face": "(10-10)", "contact": "V2AlC", "contact_structure": "MAX phase", "contact_space_group": "P6_3/mmc", "spin": "none, so any magnetic order is left out", "terminating_element": null, "segregated_element": null, "method": "Periodic cells of alternating semiconductor and contact, each with two interfaces and its own orientation of the contact, which takes the strain. The learned potential PET-MAD chose each cell's endings and arrangement. Our DFT code then relaxed all but the semiconductor's middle in r²SCAN (PAW, 480 eV). A barrier joins r²SCAN's Fermi level to the bulk's HSE06 band edges through the electrostatic potential in that middle, with spin–orbit coupling in the valence edge. It is the named face's, and the interface energy is the mean of that face's and the opposite one's. The interface energy is against the bulk semiconductor and the strained contact, whose strain energy is the learned potential's, at the chemical potentials given, which are in the middle of any range that is left free, and against the pure element for any added atoms. That with no reservoir has each cell at the potentials that favour it least, of those that the two crystals allow with the difference between the two mixed elements held as given. A relaxation has settled once its forces are under 0.12 eV/Å and the next step promises under 0.03 eV, or once they are under 0.35 eV/Å and two steps have gained under 0.03 eV.", "check_against_measurements": {"summary": "This method failed its comparison with measurements on such contacts. Against published electron barriers of 13 contacts on GaN and AlN, it was 1.16 eV off (root mean square), though studies of n-type and p-type layers differ by more than that among themselves. Within one study, the difference between two contacts was 1.00 eV off, which is worse than the 0.42 eV of predicting none. AlGaN₂, BN, most compounds and interface energies are unchecked. That comparison came before the search was made to favour stoichiometric faces, and a rerun of most of its cases was still worse than predicting none. The calculated gaps of GaN and AlN are 3.15 and 5.61 eV, against a measured 3.43 (Liu et al., MRS Proceedings) and 6.02 (Physical Review B 82, 075208, 2010). So these values are this method's, and aren't known to be a real contact's.", "properties": {}}, "notes": ["with one cell, the barrier is that of the arrangement found, and another search could give a different one", "this face is nonpolar, but the ordered crystal's two sides differ, so the barrier is one side's, and is rough, as the potential's slope in the semiconductor's middle is followed in a straight line to the face", "every interface is clean and at 0 K; the search lets the outer 3 to 4 Å of each crystal mix, which for a reactive metal can take up most or all of the contact, as that may be only 11 Å thick", "the search is short and can miss the lowest arrangement, and the barriers have no image lowering or band bending", "the k-mesh is shifted to leave out the zone's centre, so states at a band's very edge aren't sampled; a negative barrier means that the Fermi level lies in the band, and its size is rough", "VASP supplied the band edges' small steps from the k-mesh to the true extrema, and the spin–orbit shift", "the two mixed elements' chemical potentials differ as the energies of formation of AlN and GaN do, or as nearly as the contact allows", "in choosing the cells, any more or less N than a stoichiometric face has was priced at whichever end of the semiconductor's range of chemical potentials favours it least", "AlGaN₂ is an ordered crystal, which stands for the alloy with equal parts"], "electron_barrier_eV": 1.72, "hole_barrier_eV": 2.46, "hse06_band_gap_eV": 4.18, "interface_energy_J_per_m2": 0.27, "interface_energy_with_no_reservoir_J_per_m2": 0.47, "values_are": "means over the cells", "cells_without_a_result": 0, "barrier_standard_error_eV": 0.27, "barrier_standard_error_is": "from the 0.27 eV by which such a contact's cells usually scatter", "chemical_potentials_against_the_elements_eV": {"Al": -2.13, "Ga": -0.17, "N": -1.12, "V": -0.09, "C": -0.17}, "cells": [{"contact_face": "(0001)", "contact_strains_percent": [6.1, -6.8], "area_angstrom2": 64.1, "formula": "C27Al54Ga40N76V54", "electron_barrier_eV": 1.72, "hole_barrier_eV": 2.46, "interface_energy_J_per_m2": 0.27, "rough_electron_barrier_at_the_opposite_face_eV": 1.46, "k_mesh": [4, 4, 1], "largest_force_eV_per_angstrom": 0.094, "relaxation_settled": true, "thickest_mixed_layer_angstrom": 0.0, "contact_atoms": 99, "contact_atoms_over_3.6_angstrom_from_the_semiconductors": 63, "structure_from_the_learned_potential": {"lattice_angstrom": [[6.291, 5.098, 0.0], [-6.291, 5.098, 0.0], [3.98, -1.072, 43.86]], "species": ["V", "V", "V", "V", "V", "V", "V", "V", "V", "C", "C", "C", "C", "C", "C", "C", "C", "C", "V", "V", "V", "V", "V", "V", "V", "V", "V", "N", "N", "N", "Ga", "Ga", "N", "Ga", "Ga", "Al", "Al", "Al", "N", "N", "N", "Al", "N", "N", "N", "N", "Ga", "N", "Ga", "Ga", "Ga", "Al", "Al", "N", "Al", "Al", "N", "N", "N", "N", "N", "N", "N", "Ga", "Ga", "Ga", "Ga", "Al", "N", "Al", "N", "Al", "N", "Al", "N", "Ga", "N", "Ga", "N", "Ga", "N", "Ga", "N", "Al", "N", "Al", "N", "Al", "N", "Al", "N", "Ga", "N", "Ga", "N", "Ga", "N", "Ga", "N", "Al", "N", "Al", "N", "Al", "N", "Al", "N", "Ga", "N", "Ga", "N", "Ga", "N", "Ga", "N", "Al", "N", "Al", "N", "Al", "N", "Al", "N", "Ga", "N", "Ga", "N", "Ga", "N", "Ga", "N", "Al", "N", "Al", "N", "Al", "N", "Al", "N", "Ga", "N", "Ga", "N", "Ga", "N", "Ga", "N", "N", "Al", "Al", "N", "Al", "Al", "N", "N", "Ga", "Ga", "Ga", "Ga", "N", "N", "N", "N", "N", "N", "N", "N", "Al", "Al", "Al", "Al", "Ga", "Ga", "N", "Ga", "Ga", "N", "N", "N", "V", "V", "V", "V", "V", "V", "V", "V", "V", "C", "C", "C", "C", "C", "C", "C", "C", "C", "V", "V", "V", "V", "V", "V", "V", "V", "V", "Al", "Al", "Al", "Al", "Al", "Al", "Al", "Al", "Al", "V", "V", "V", "V", "V", "V", "V", "V", "V", "C", "C", "C", "C", "C", "C", "C", "C", "C", "V", "V", "V", "V", "V", "V", "V", "V", "V", "Al", "Al", "Al", "Al", "Al", "Al", "Al", "Al", "Al"], "cartesian_positions_angstrom": [[1.413, 4.291, -17.241], [-2.047, 8.278, -17.196], [-1.346, 5.41, -17.188], [-4.172, 6.496, -17.187], [0.032, 9.965, -17.18], [-3.492, 3.713, -17.177], [3.535, 5.986, -17.17], [0.715, 7.126, -17.165], [-0.707, 2.539, -17.141], [2.641, 2.967, -16.151], [-3.024, 5.234, -16.097], [1.85, 5.771, -16.086], [-0.235, 4.118, -16.07], [-0.91, 6.957, -16.056], [4.654, 4.732, -16.035], [0.489, 1.279, -16.017], [-2.336, 2.436, -16.018], [1.206, 8.686, -16.001], [1.032, 2.849, -15.109], [-0.433, 8.591, -15.004], [2.301, 7.253, -14.998], [-2.541, 6.687, -14.98], [-1.881, 3.981, -14.931], [3.026, 4.582, -14.919], [0.189, 5.617, -14.788], [-4.677, 5.136, -14.72], [-1.126, 1.005, -14.685], [0.007, 10.05, -13.5], [3.35, 5.789, -13.393], [-3.212, 5.698, -13.298], [2.567, 2.583, -13.064], [-0.138, 3.115, -13.03], [0.012, 5.441, -13.01], [0.19, 7.459, -12.998], [-2.853, 2.691, -12.985], [0.011, 10.087, -11.528], [3.158, 5.124, -11.49], [-3.135, 5.135, -11.438], [3.088, 3.228, -11.36], [0.03, 8.208, -11.286], [-3.107, 3.235, -11.233], [-0.004, 5.124, -11.175], [-0.024, 3.256, -11.166], [4.748, 5.633, -10.56], [-4.747, 5.656, -10.551], [1.639, 5.684, -10.452], [-1.616, 7.637, -10.448], [-1.621, 5.698, -10.428], [1.555, 2.513, -10.378], [1.612, 7.624, -10.363], [-1.56, 2.488, -10.342], [4.727, 5.088, -8.668], [-4.727, 5.1, -8.659], [-1.584, 8.302, -8.65], [1.602, 5.089, -8.613], [-1.595, 5.095, -8.605], [1.578, 3.197, -8.601], [1.576, 8.312, -8.597], [-1.577, 3.198, -8.578], [-0.004, 0.576, -7.753], [0.004, 5.671, -7.742], [3.167, 5.674, -7.734], [-3.165, 5.677, -7.731], [-0.01, 7.64, -7.716], [-3.138, 7.637, -7.699], [0.003, 2.538, -7.685], [3.141, 7.637, -7.679], [0.002, 5.108, -5.898], [0.001, 3.214, -5.897], [-3.151, 5.108, -5.894], [-3.147, 3.215, -5.892], [3.152, 5.104, -5.896], [3.147, 3.212, -5.905], [-0.0, 0.006, -5.907], [-0.004, 8.307, -5.914], [-1.573, 2.55, -4.994], [4.718, 5.681, -4.994], [1.573, 7.647, -4.994], [1.573, 5.681, -4.994], [1.573, 2.55, -4.994], [-4.718, 5.681, -4.994], [-1.573, 7.647, -4.994], [-1.573, 5.681, -4.994], [1.573, 5.109, -3.178], [1.573, 3.217, -3.178], [-1.573, 5.109, -3.178], [-1.573, 3.217, -3.178], [4.718, 5.109, -3.178], [-1.573, 8.314, -3.178], [-4.718, 5.109, -3.178], [1.573, 8.314, -3.178], [0.0, 2.55, -2.27], [0.0, 0.584, -2.27], [-3.145, 2.55, -2.27], [3.145, 5.681, -2.27], [3.145, 2.55, -2.27], [-3.145, 5.681, -2.27], [0.0, 7.647, -2.27], [0.0, 5.681, -2.27], [3.145, 5.109, -0.454], [3.145, 3.217, -0.454], [0.0, 5.109, -0.454], [0.0, 3.217, -0.454], [0.0, 0.012, -0.454], [0.0, 8.314, -0.454], [-3.145, 5.109, -0.454], [-3.145, 3.217, -0.454], [1.573, 2.55, 0.454], [-4.718, 5.681, 0.454], [-1.573, 2.55, 0.454], [4.718, 5.681, 0.454], [-1.573, 7.647, 0.454], [-1.573, 5.681, 0.454], [1.573, 7.647, 0.454], [1.573, 5.681, 0.454], [4.718, 5.109, 2.27], [-1.573, 8.314, 2.27], [1.573, 5.109, 2.27], [1.573, 3.217, 2.27], [-4.718, 5.109, 2.27], [1.573, 8.314, 2.27], [-1.573, 5.109, 2.27], [-1.573, 3.217, 2.27], [3.145, 2.55, 3.178], [-3.145, 5.681, 3.178], [0.0, 2.55, 3.178], [0.0, 0.584, 3.178], [0.0, 7.647, 3.178], [0.0, 5.681, 3.178], [-3.145, 2.55, 3.178], [3.145, 5.681, 3.178], [0.0, 0.012, 4.994], [0.0, 8.314, 4.994], [3.145, 5.109, 4.994], [3.145, 3.217, 4.994], [-3.145, 5.109, 4.994], [-3.145, 3.217, 4.994], [0.0, 5.109, 4.994], [0.0, 3.217, 4.994], [-1.571, 7.645, 5.878], [-1.569, 5.681, 5.925], [1.571, 2.547, 5.877], [-4.717, 5.682, 5.916], [1.572, 7.648, 5.885], [1.569, 5.685, 5.922], [-1.57, 2.551, 5.887], [4.714, 5.685, 5.919], [1.57, 3.215, 7.692], [-4.717, 5.106, 7.725], [4.711, 5.106, 7.726], [-1.568, 8.312, 7.696], [1.565, 5.103, 7.729], [-1.563, 5.102, 7.736], [-1.561, 3.212, 7.716], [1.57, 8.311, 7.714], [-3.146, 7.644, 8.552], [3.148, 7.635, 8.573], [-0.005, 7.634, 8.582], [0.017, 2.538, 8.591], [-0.004, 0.58, 8.651], [-3.135, 5.685, 8.66], [3.12, 5.683, 8.669], [0.008, 5.673, 8.71], [3.16, 3.246, 10.34], [-3.12, 3.206, 10.377], [-0.047, 8.306, 10.395], [0.072, 3.203, 10.415], [-3.133, 5.078, 10.454], [6.256, 5.118, 10.46], [3.123, 5.139, 10.482], [0.014, 5.084, 10.522], [-1.527, 2.577, 11.297], [-1.618, 7.628, 11.312], [4.684, 5.71, 11.355], [1.672, 2.569, 11.339], [1.555, 7.9, 11.351], [-4.71, 5.623, 11.394], [-1.598, 5.554, 11.506], [1.541, 5.666, 11.702], [-0.186, 5.51, 13.314], [4.72, 6.07, 13.336], [-5.003, 4.895, 13.36], [2.496, 4.4, 13.372], [-2.934, 6.576, 13.373], [-2.278, 3.836, 13.46], [0.404, 2.626, 13.547], [1.892, 7.058, 13.56], [-0.807, 8.297, 13.587], [-2.529, 8.141, 14.491], [-4.607, 6.444, 14.5], [-0.4, 9.888, 14.505], [0.952, 4.182, 14.516], [3.104, 5.832, 14.546], [-3.899, 3.587, 14.55], [-1.81, 5.327, 14.56], [0.27, 6.965, 14.599], [-1.191, 2.505, 14.62], [4.234, 4.575, 15.642], [2.157, 2.87, 15.658], [-3.475, 5.163, 15.668], [-0.657, 4.051, 15.678], [0.047, 1.176, 15.688], [0.76, 8.541, 15.707], [-1.374, 6.84, 15.706], [3.52, 7.38, 15.71], [1.439, 5.676, 15.734], [4.682, 6.13, 17.872], [0.488, 2.747, 17.868], [-2.318, 3.878, 17.87], [-5.106, 5.011, 17.872], [2.596, 4.428, 17.871], [-0.222, 5.576, 17.888], [-3.021, 6.711, 17.87], [1.879, 7.267, 17.886], [-0.919, 8.415, 17.872], [-2.753, 2.302, 20.051], [-0.658, 4.0, 20.053], [-3.454, 5.135, 20.053], [0.042, 1.17, 20.052], [1.441, 5.699, 20.055], [-1.358, 6.837, 20.056], [2.138, 2.869, 20.054], [0.738, 8.533, 20.054], [4.236, 4.567, 20.055], [-1.121, 2.471, 21.182], [0.974, 4.17, 21.184], [-1.82, 5.304, 21.183], [-4.617, 6.436, 21.182], [3.072, 5.869, 21.185], [0.276, 7.003, 21.186], [-2.521, 8.136, 21.187], [-3.918, 3.604, 21.182], [-0.423, 9.834, 21.185], [4.707, 6.041, 22.314], [0.514, 2.637, 22.315], [-2.283, 3.772, 22.311], [-5.079, 4.907, 22.313], [2.607, 4.338, 22.317], [-0.186, 5.472, 22.315], [-2.983, 6.603, 22.315], [1.911, 7.171, 22.316], [-0.888, 8.304, 22.32], [3.575, 7.312, 24.492], [-0.624, 3.902, 24.486], [-3.424, 5.038, 24.495], [0.068, 1.074, 24.495], [1.471, 5.61, 24.495], [-1.339, 6.731, 24.492], [2.173, 2.765, 24.503], [0.774, 8.447, 24.485], [4.251, 4.493, 24.487]]}, "structure_relaxed_in_r2scan": {"lattice_angstrom": [[6.291, 5.098, 0.0], [-6.291, 5.098, 0.0], [4.003, -1.089, 43.808]], "species": ["V", "V", "V", "V", "V", "V", "V", "V", "V", "C", "C", "C", "C", "C", "C", "C", "C", "C", "V", "V", "V", "V", "V", "V", "V", "V", "V", "N", "N", "N", "Ga", "Ga", "N", "Ga", "Ga", "Al", "Al", "Al", "N", "N", "N", "Al", "N", "N", "N", "N", "Ga", "N", "Ga", "Ga", "Ga", "Al", "Al", "N", "Al", "Al", "N", "N", "N", "N", "N", "N", "N", "Ga", "Ga", "Ga", "Ga", "Al", "N", "Al", "N", "Al", "N", "Al", "N", "Ga", "N", "Ga", "N", "Ga", "N", "Ga", "N", "Al", "N", "Al", "N", "Al", "N", "Al", "N", "Ga", "N", "Ga", "N", "Ga", "N", "Ga", "N", "Al", "N", "Al", "N", "Al", "N", "Al", "N", "Ga", "N", "Ga", "N", "Ga", "N", "Ga", "N", "Al", "N", "Al", "N", "Al", "N", "Al", "N", "Ga", "N", "Ga", "N", "Ga", "N", "Ga", "N", "Al", "N", "Al", "N", "Al", "N", "Al", "N", "Ga", "N", "Ga", "N", "Ga", "N", "Ga", "N", "N", "Al", "Al", "N", "Al", "Al", "N", "N", "Ga", "Ga", "Ga", "Ga", "N", "N", "N", "N", "N", "N", "N", "N", "Al", "Al", "Al", "Al", "Ga", "Ga", "N", "Ga", "Ga", "N", "N", "N", "V", "V", "V", "V", "V", "V", "V", "V", "V", "C", "C", "C", "C", "C", "C", "C", "C", "C", "V", "V", "V", "V", "V", "V", "V", "V", "V", "Al", "Al", "Al", "Al", "Al", "Al", "Al", "Al", "Al", "V", "V", "V", "V", "V", "V", "V", "V", "V", "C", "C", "C", "C", "C", "C", "C", "C", "C", "V", "V", "V", "V", "V", "V", "V", "V", "V", "Al", "Al", "Al", "Al", "Al", "Al", "Al", "Al", "Al"], "cartesian_positions_angstrom": [[1.367, 4.3, -17.236], [-2.064, 8.295, -17.198], [-1.371, 5.423, -17.178], [-4.226, 6.504, -17.199], [0.025, 9.95, -17.18], [-3.516, 3.698, -17.166], [3.491, 5.997, -17.165], [0.688, 7.112, -17.152], [-0.751, 2.55, -17.117], [2.617, 2.969, -16.171], [-3.055, 5.245, -16.118], [1.819, 5.768, -16.059], [-0.264, 4.112, -16.039], [-0.952, 6.981, -16.028], [4.627, 4.756, -16.054], [0.451, 1.294, -16.008], [-2.38, 2.446, -15.985], [1.16, 8.697, -15.988], [1.036, 2.855, -15.094], [-0.48, 8.622, -14.983], [2.238, 7.277, -14.984], [-2.59, 6.709, -15.015], [-1.942, 4.049, -14.907], [3.001, 4.56, -14.901], [0.139, 5.631, -14.761], [-4.716, 5.219, -14.688], [-1.17, 1.005, -14.69], [-0.005, 10.148, -13.474], [3.363, 5.749, -13.377], [-3.23, 5.654, -13.299], [2.612, 2.599, -13.085], [-0.15, 3.132, -13.048], [0.013, 5.491, -12.99], [0.409, 7.505, -13.031], [-2.927, 2.673, -12.975], [0.015, 10.11, -11.529], [3.17, 5.122, -11.494], [-3.131, 5.139, -11.446], [3.099, 3.229, -11.347], [0.053, 8.227, -11.3], [-3.102, 3.248, -11.199], [0.001, 5.141, -11.179], [-0.019, 3.269, -11.16], [4.752, 5.646, -10.537], [-4.739, 5.668, -10.525], [1.645, 5.693, -10.436], [-1.593, 7.647, -10.482], [-1.615, 5.71, -10.418], [1.564, 2.525, -10.393], [1.615, 7.639, -10.358], [-1.554, 2.504, -10.35], [4.731, 5.093, -8.679], [-4.723, 5.108, -8.668], [-1.574, 8.305, -8.651], [1.607, 5.095, -8.622], [-1.593, 5.103, -8.616], [1.582, 3.202, -8.592], [1.58, 8.318, -8.576], [-1.571, 3.204, -8.563], [0.0, 0.581, -7.743], [0.008, 5.677, -7.733], [3.171, 5.678, -7.725], [-3.159, 5.682, -7.721], [-0.009, 7.643, -7.722], [-3.13, 7.642, -7.713], [0.008, 2.542, -7.691], [3.147, 7.64, -7.682], [0.002, 5.109, -5.906], [0.002, 3.214, -5.888], [-3.151, 5.109, -5.902], [-3.146, 3.215, -5.882], [3.152, 5.104, -5.904], [3.149, 3.21, -5.9], [-0.0, 0.007, -5.915], [-0.004, 8.307, -5.905], [-1.573, 2.55, -4.994], [4.718, 5.681, -4.994], [1.573, 7.647, -4.994], [1.573, 5.681, -4.994], [1.573, 2.55, -4.994], [-4.718, 5.681, -4.994], [-1.573, 7.647, -4.994], [-1.573, 5.681, -4.994], [1.573, 5.109, -3.178], [1.573, 3.217, -3.178], [-1.573, 5.109, -3.178], [-1.573, 3.217, -3.178], [4.718, 5.109, -3.178], [-1.573, 8.314, -3.178], [-4.718, 5.109, -3.178], [1.573, 8.314, -3.178], [0.0, 2.55, -2.27], [0.0, 0.584, -2.27], [-3.145, 2.55, -2.27], [3.145, 5.681, -2.27], [3.145, 2.55, -2.27], [-3.145, 5.681, -2.27], [0.0, 7.647, -2.27], [0.0, 5.681, -2.27], [3.145, 5.109, -0.454], [3.145, 3.217, -0.454], [0.0, 5.109, -0.454], [0.0, 3.217, -0.454], [0.0, 0.012, -0.454], [0.0, 8.314, -0.454], [-3.145, 5.109, -0.454], [-3.145, 3.217, -0.454], [1.573, 2.55, 0.454], [-4.718, 5.681, 0.454], [-1.573, 2.55, 0.454], [4.718, 5.681, 0.454], [-1.573, 7.647, 0.454], [-1.573, 5.681, 0.454], [1.573, 7.647, 0.454], [1.573, 5.681, 0.454], [4.718, 5.109, 2.27], [-1.573, 8.314, 2.27], [1.573, 5.109, 2.27], [1.573, 3.217, 2.27], [-4.718, 5.109, 2.27], [1.573, 8.314, 2.27], [-1.573, 5.109, 2.27], [-1.573, 3.217, 2.27], [3.145, 2.55, 3.178], [-3.145, 5.681, 3.178], [0.0, 2.55, 3.178], [0.0, 0.584, 3.178], [0.0, 7.647, 3.178], [0.0, 5.681, 3.178], [-3.145, 2.55, 3.178], [3.145, 5.681, 3.178], [0.0, 0.012, 4.994], [0.0, 8.314, 4.994], [3.145, 5.109, 4.994], [3.145, 3.217, 4.994], [-3.145, 5.109, 4.994], [-3.145, 3.217, 4.994], [0.0, 5.109, 4.994], [0.0, 3.217, 4.994], [-1.572, 7.646, 5.891], [-1.568, 5.683, 5.913], [1.572, 2.547, 5.888], [-4.716, 5.684, 5.903], [1.574, 7.647, 5.896], [1.57, 5.686, 5.911], [-1.571, 2.549, 5.897], [4.714, 5.685, 5.909], [1.576, 3.217, 7.682], [-4.71, 5.108, 7.731], [4.713, 5.108, 7.739], [-1.568, 8.313, 7.688], [1.57, 5.104, 7.739], [-1.562, 5.104, 7.744], [-1.562, 3.213, 7.701], [1.58, 8.312, 7.701], [-3.144, 7.651, 8.583], [3.154, 7.638, 8.598], [0.001, 7.641, 8.588], [0.017, 2.546, 8.596], [0.006, 0.59, 8.63], [-3.132, 5.691, 8.648], [3.126, 5.683, 8.666], [0.01, 5.681, 8.695], [3.151, 3.238, 10.357], [-3.108, 3.223, 10.374], [-0.03, 8.332, 10.36], [0.063, 3.219, 10.382], [-3.115, 5.092, 10.476], [6.272, 5.137, 10.466], [3.126, 5.134, 10.522], [0.016, 5.093, 10.544], [-1.511, 2.585, 11.34], [-1.588, 7.686, 11.34], [4.707, 5.716, 11.327], [1.64, 2.586, 11.372], [1.557, 7.947, 11.365], [-4.693, 5.621, 11.397], [-1.588, 5.59, 11.508], [1.556, 5.636, 11.721], [-0.186, 5.514, 13.34], [4.725, 6.053, 13.343], [-5.004, 4.897, 13.388], [2.45, 4.403, 13.418], [-2.872, 6.561, 13.364], [-2.279, 3.812, 13.487], [0.392, 2.607, 13.609], [1.847, 7.051, 13.545], [-0.847, 8.254, 13.646], [-2.568, 8.153, 14.529], [-4.599, 6.442, 14.509], [-0.411, 9.888, 14.509], [0.933, 4.185, 14.576], [3.084, 5.846, 14.568], [-3.925, 3.594, 14.554], [-1.824, 5.319, 14.586], [0.267, 6.967, 14.666], [-1.223, 2.501, 14.643], [4.22, 4.595, 15.664], [2.14, 2.863, 15.7], [-3.499, 5.172, 15.692], [-0.681, 4.061, 15.7], [0.033, 1.172, 15.722], [0.753, 8.564, 15.735], [-1.407, 6.855, 15.733], [3.484, 7.396, 15.72], [1.416, 5.688, 15.764], [4.658, 6.182, 17.872], [0.467, 2.806, 17.876], [-2.344, 3.928, 17.872], [-5.123, 5.062, 17.882], [2.588, 4.469, 17.876], [-0.248, 5.625, 17.893], [-3.044, 6.755, 17.884], [1.853, 7.32, 17.891], [-0.936, 8.467, 17.877], [-2.768, 2.316, 20.037], [-0.677, 4.017, 20.041], [-3.471, 5.151, 20.044], [0.025, 1.185, 20.036], [1.426, 5.711, 20.037], [-1.372, 6.85, 20.044], [2.123, 2.885, 20.042], [0.727, 8.55, 20.041], [4.221, 4.583, 20.042], [-1.135, 2.474, 21.171], [0.959, 4.174, 21.173], [-1.835, 5.309, 21.174], [-4.631, 6.439, 21.172], [3.057, 5.873, 21.171], [0.262, 7.007, 21.172], [-2.535, 8.139, 21.176], [-3.932, 3.607, 21.173], [-0.436, 9.837, 21.171], [4.692, 6.029, 22.301], [0.499, 2.63, 22.303], [-2.296, 3.764, 22.301], [-5.096, 4.899, 22.304], [2.593, 4.331, 22.306], [-0.197, 5.464, 22.304], [-2.997, 6.597, 22.306], [1.895, 7.162, 22.304], [-0.903, 8.3, 22.31], [3.573, 7.259, 24.463], [-0.63, 3.847, 24.457], [-3.439, 4.982, 24.468], [0.055, 1.02, 24.464], [1.466, 5.56, 24.467], [-1.365, 6.684, 24.464], [2.165, 2.711, 24.481], [0.756, 8.398, 24.462], [4.246, 4.445, 24.459]]}}], "notes_on_the_results": {"notes": ["the search could add or remove atoms at the chemical potentials given, as if from a reservoir, and the interface energy includes what that gained; had the two crystals been their only source, with pure elements left over or the alloy's proportions shifted, the same cells would give 0.47 J/m², or less if those elements reacted in turn"]}, "run_times": ["structure search with the learned potential PET-MAD (251 atoms): 1,427 s on 16 vCPUs (AMD EPYC).", "r²SCAN relaxation in our DFT code (251 atoms): 452 s on 16 vCPUs (AMD EPYC).", "r²SCAN single point in our DFT code (251 atoms): 1,487 s on 60 vCPUs (Intel Xeon)."]}